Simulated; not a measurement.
{"material": "amorphous SiO₂/largely crystalline HfO₂ with an oxide layer of 75% Gd and 25% V", "family": "dipole layers between amorphous silica and largely crystalline hafnia", "design": {"dopant": "V", "codopant": "Gd", "share": 75}, "added_cations_1e14_per_cm2": {"Gd": 5.44, "V": 1.81}, "method": "Learned potentials made this structure. NEP89 quenched the two films, and PET-MAD relaxed them, and then, with every mass set to 25 u, melted the middle of the stack at 5000 K, held it at 3200 K for 4.5 ps, cooled it to 1400 K in 9 ps and then to 100 K, and relaxed it. r²SCAN in VASP at 420 eV (PAW, Γ point, dipole correction) then relaxed it for up to 12 steps, towards 0.12 eV/Å. Atoms tagged 0 stayed where the potentials put them, and those tagged 2 moved as one body. A threshold shift is the vacuum step of a blank, which is the same stack with a layer of HfO₂, less this stack's. The learned potential is poor for open 4f shells, so it melted Y in place of Gd, and only the DFT relaxation tells the two apart. There Gd is trivalent, with its 4f electrons held in the core, so their levels are left out of the gap. Our DFT code has no PAW file of Eu, Gd or Yb with 4f in the core, so VASP calculated these cells. The undoped ones are our DFT code's.", "check_against_measurements": "This method missed its check: for six elements, differences between mean shifts were 0.32 V off, where 0.25 was allowed and predicting no change gives 0.44. That supports a large change's direction, and not its size. The other quantities are unchecked. Measured with Gd alone, in other stacks: about −0.35 V from a cap of unknown dose, though +0.11 V without the gate's silicon overlayer (Caraveo-Frescas et al., Applied Physics Letters, 2012). No measured shift was compared for V.", "limits": "There is no silicon channel, gate metal or fixed charge, and the layer was put at the interface by hand. The potentials have no explicit long-range electrostatics. PET-MAD's energies favour large dipoles more than r²SCAN's do, so it probably exaggerates differences between layers. The slab's free faces can set its gap. The melt's height is fixed by an assumed volume for each oxide, which the added thickness mostly repeats.", "note": "This is one small glass. Its step scatters from glass to glass by 0.6 to 1.2 V, depending on the layer, so only the mean of many is a prediction. A state's shares are of its weight inside VASP's PAW spheres, and another division would give other shares.", "zero_of_the_shifts": "The blank only adds HfO₂ to HfO₂, which should shift nothing, yet its vacuum step lies 0.26 ± 0.05 V from that of the stack with no layer, for an unknown cause. So the zero of these shifts is unsure by about that much, and those from the blank were mostly more negative than the measured ones.", "threshold_shift_of_all_cells_V": {"mean": -0.349, "standard_error": 0.066, "cells": 128, "mean_from_the_stack_with_no_layer": -0.084}, "r2SCAN": {"vacuum_step_hafnia_less_silica_eV": -2.054, "slab_gap_eV": 1.843, "highest_filled_state_shares": {"O": 0.96, "Si": 0.01, "Hf": 0.01, "V": 0.0, "Gd": 0.02}, "lowest_empty_state_shares": {"O": 0.12, "Si": 0.0, "Hf": 0.03, "V": 0.83, "Gd": 0.02}, "threshold_shift_V": 0.715, "largest_force_left_eV_per_angstrom": 0.099, "dopants": {"Gd": {"effective_coordination_number": 5.27, "oxygen_bond_angstrom": 2.293, "share_of_its_oxygens_on_Si": 0.36, "share_of_its_oxygens_on_Hf": 0.68}, "V": {"effective_coordination_number": 4.27, "oxygen_bond_angstrom": 1.79, "share_of_its_oxygens_on_Si": 0.1, "share_of_its_oxygens_on_Hf": 0.8}}, "Si_O_Si_bridges": 42, "oxygens_on_one_Si": 12, "O_O_bonds": 0}, "structure_from_the_learned_potentials": {"cell_angstrom": [10.5, 10.5, 30.0], "elements": "O Si O O O O Si O O O Si O O O Si O O Si O Si O Si O O O Si O Si Si O Si Si O O O O Si O O O O O Si O O O O O Si Si Si Si O O O O O O O O Si O O Si Si Si O O Si O Si O Hf O O O Hf Hf Hf O O O Hf Hf O O O Hf Hf O O Hf O O O O Hf O O Hf Hf Hf O O O O O O Hf O Hf O O O O O Hf O Hf Hf O Hf O Hf O O O O O O Hf O Hf O O O O O Hf Hf O O O O O O V O V O O O O Gd O O O O Gd Gd Gd Gd O Gd O O", "tags": "1010111101100101101110101000101111011100001000010010101001000001011011002222222111221221121211111221122211222111212121212121212122112212121112111111111111111111111111", "positions_angstrom": [[8.773, 5.031, 12.857], [9.276, 6.598, 9.12], [2.595, 10.493, 11.474], [2.996, 5.014, 5.403], [10.163, 4.2, 14.912], [7.736, 7.79, 14.913], [3.871, 6.227, 14.168], [0.236, 0.112, 12.801], [1.563, 6.036, 7.134], [8.812, 6.376, 10.64], [10.332, 1.49, 12.029], [9.256, 2.443, 7.687], [2.486, 1.594, 9.127], [7.668, 3.364, 14.624], [8.118, 1.306, 7.576], [7.094, 10.291, 11.25], [7.818, 10.476, 13.866], [5.619, 5.34, 8.674], [4.626, 1.368, 10.596], [3.266, 0.561, 10.167], [8.884, 9.734, 16.477], [3.418, 9.474, 7.657], [4.716, 3.483, 12.195], [8.483, 7.932, 8.601], [5.598, 1.073, 13.042], [4.455, 5.193, 6.106], [5.246, 6.572, 5.743], [1.819, 4.564, 6.47], [9.056, 3.77, 13.816], [4.248, 5.209, 7.764], [5.425, 2.124, 11.746], [1.156, 3.837, 10.538], [8.822, 2.49, 16.875], [0.396, 5.047, 11.337], [0.328, 7.123, 9.066], [6.82, 5.657, 19.882], [6.661, 10.272, 12.807], [2.734, 4.283, 10.588], [0.644, 3.569, 8.974], [4.739, 2.2, 7.82], [10.146, 8.079, 6.692], [4.772, 8.794, 7.081], [9.716, 6.034, 11.968], [6.522, 4.073, 8.155], [7.016, 1.912, 6.542], [3.622, 9.763, 9.26], [6.17, 6.789, 8.202], [6.953, 2.388, 11.276], [5.922, 2.996, 7.064], [5.887, 7.631, 6.828], [7.721, 1.148, 10.54], [8.675, 8.676, 7.176], [9.51, 2.447, 13.039], [8.685, 10.321, 7.225], [0.991, 2.442, 11.381], [0.257, 4.085, 6.367], [2.465, 3.141, 6.991], [2.95, 7.544, 14.41], [2.119, 8.528, 7.51], [7.323, 1.287, 8.991], [10.026, 3.853, 7.82], [3.101, 0.407, 6.924], [5.366, 3.873, 5.804], [6.155, 8.105, 14.683], [0.922, 7.451, 7.573], [7.609, 3.47, 16.245], [10.121, 7.369, 12.795], [9.201, 5.213, 8.221], [4.077, 4.746, 11.37], [5.164, 5.264, 10.244], [3.167, 1.871, 7.672], [7.318, 8.254, 6.338], [9.638, 2.486, 23.068], [8.283, 9.49, 24.528], [3.033, 5.986, 24.538], [8.283, 5.985, 24.53], [9.651, 5.984, 23.061], [6.982, 4.233, 24.167], [9.651, 9.487, 23.059], [6.982, 2.546, 19.702], [5.813, 8.955, 13.29], [1.594, 9.72, 20.502], [1.736, 7.735, 24.168], [6.988, 7.736, 24.159], [9.406, 5.946, 20.881], [8.225, 0.75, 22.578], [5.833, 2.488, 24.596], [2.098, 0.742, 16.219], [2.808, 3.991, 20.428], [2.975, 4.228, 22.587], [1.7, 5.0, 17.944], [1.728, 0.738, 24.175], [9.306, 1.156, 10.786], [4.044, 9.414, 21.03], [6.721, 9.878, 19.875], [9.682, 4.403, 18.863], [2.83, 7.851, 20.437], [0.581, 2.486, 24.597], [5.504, 4.233, 22.783], [5.413, 2.174, 18.472], [2.968, 0.789, 20.557], [4.399, 5.986, 23.065], [0.255, 4.233, 22.785], [5.843, 5.991, 24.588], [3.805, 1.984, 16.624], [9.241, 2.496, 20.989], [2.987, 7.738, 22.584], [5.503, 0.74, 22.783], [4.386, 2.487, 23.074], [4.262, 0.601, 19.042], [0.04, 9.492, 19.286], [1.755, 5.889, 20.513], [5.844, 9.484, 24.589], [4.094, 7.816, 18.851], [5.514, 7.737, 22.771], [9.2, 0.565, 18.824], [6.982, 0.739, 24.166], [0.024, 1.018, 15.546], [4.398, 9.488, 23.067], [3.115, 3.952, 16.898], [3.024, 2.489, 24.556], [0.256, 6.157, 19.188], [8.226, 4.227, 22.579], [8.348, 4.183, 20.378], [0.592, 5.989, 24.592], [9.286, 9.583, 20.933], [3.032, 9.489, 24.539], [4.197, 2.494, 21.02], [0.255, 0.74, 22.784], [2.974, 0.75, 22.588], [5.21, 9.454, 18.057], [6.504, 7.687, 18.363], [1.73, 4.233, 24.174], [8.275, 2.488, 24.547], [5.4, 6.674, 14.561], [0.265, 7.736, 22.775], [4.903, 5.542, 17.775], [8.238, 7.738, 22.574], [8.031, 0.818, 20.414], [10.377, 4.234, 16.856], [3.285, 9.686, 17.033], [0.591, 9.483, 24.59], [1.737, 2.39, 20.238], [4.307, 6.082, 20.661], [8.133, 4.923, 16.735], [10.399, 6.369, 16.957], [9.595, 0.687, 16.892], [6.146, 0.6, 17.37], [5.337, 6.354, 19.096], [1.4, 7.889, 18.805], [3.798, 5.807, 12.58], [5.606, 9.044, 15.916], [3.388, 5.101, 15.261], [8.292, 7.101, 16.92], [3.914, 3.561, 18.755], [6.128, 3.076, 16.717], [1.05, 9.192, 15.228], [9.332, 7.812, 18.906], [7.728, 7.917, 20.406], [2.249, 9.493, 13.267], [2.063, 7.852, 16.496], [9.545, 9.152, 14.114], [1.447, 2.84, 16.626], [5.241, 0.864, 15.35], [0.736, 0.059, 17.679], [3.173, 0.461, 14.554]]}, "structure_after_r2SCAN": {"cell_angstrom": [10.5, 10.5, 30.0], "elements": "O Si O O O O Si O O O Si O O O Si O O Si O Si O Si O O O Si O Si Si O Si Si O O O O Si O O O O O Si O O O O O Si Si Si Si O O O O O O O O Si O O Si Si Si O O Si O Si O Hf O O O Hf Hf Hf O O O Hf Hf O O O Hf Hf O O Hf O O O O Hf O O Hf Hf Hf O O O O O O Hf O Hf O O O O O Hf O Hf Hf O Hf O Hf O O O O O O Hf O Hf O O O O O Hf Hf O O O O O O V O V O O O O Gd O O O O Gd Gd Gd Gd O Gd O O", "tags": "1010111101100101101110101000101111011100001000010010101001000001011011002222222111221221121211111221122211222111212121212121212122112212121112111111111111111111111111", "positions_angstrom": [[8.728, 5.002, 12.771], [9.276, 6.598, 9.12], [2.6, 10.519, 11.46], [2.996, 5.014, 5.403], [10.005, 4.091, 14.818], [7.598, 7.666, 14.688], [3.737, 6.097, 14.065], [0.151, 0.034, 12.685], [1.563, 6.036, 7.134], [8.812, 6.381, 10.634], [10.293, 1.438, 11.947], [9.256, 2.443, 7.687], [2.486, 1.594, 9.127], [7.507, 3.29, 14.42], [8.118, 1.306, 7.576], [7.073, 10.227, 11.207], [7.62, 10.417, 13.859], [5.619, 5.34, 8.674], [4.639, 1.385, 10.509], [3.272, 0.568, 10.15], [8.662, 9.545, 16.372], [3.418, 9.474, 7.657], [4.706, 3.461, 12.163], [8.483, 7.932, 8.601], [5.466, 0.986, 12.93], [4.455, 5.193, 6.106], [5.246, 6.572, 5.743], [1.819, 4.564, 6.47], [8.929, 3.693, 13.682], [4.248, 5.209, 7.764], [5.405, 2.103, 11.7], [1.15, 3.804, 10.526], [8.601, 2.327, 16.682], [0.411, 5.024, 11.327], [0.328, 7.123, 9.066], [6.552, 5.455, 19.604], [6.534, 10.196, 12.728], [2.732, 4.208, 10.522], [0.644, 3.569, 8.974], [4.739, 2.2, 7.82], [10.146, 8.079, 6.692], [4.772, 8.794, 7.081], [9.724, 6.001, 11.942], [6.522, 4.073, 8.155], [7.016, 1.912, 6.542], [3.622, 9.763, 9.26], [6.17, 6.789, 8.202], [6.959, 2.328, 11.303], [5.922, 2.996, 7.064], [5.887, 7.631, 6.828], [7.708, 1.1, 10.526], [8.675, 8.676, 7.176], [9.414, 2.37, 12.928], [8.685, 10.321, 7.225], [0.963, 2.414, 11.368], [0.257, 4.085, 6.367], [2.465, 3.141, 6.991], [2.855, 7.429, 14.322], [2.119, 8.528, 7.51], [7.323, 1.287, 8.991], [10.026, 3.853, 7.82], [3.101, 0.407, 6.924], [5.366, 3.873, 5.804], [6.004, 7.962, 14.532], [0.922, 7.451, 7.573], [7.403, 3.326, 16.041], [10.169, 7.327, 12.769], [9.201, 5.213, 8.221], [4.052, 4.695, 11.308], [5.159, 5.247, 10.233], [3.167, 1.871, 7.672], [7.318, 8.254, 6.338], [9.364, 2.364, 22.834], [8.009, 9.368, 24.294], [2.759, 5.864, 24.304], [8.009, 5.864, 24.296], [9.377, 5.863, 22.827], [6.708, 4.112, 23.933], [9.377, 9.365, 22.826], [6.752, 2.4, 19.491], [5.651, 8.881, 13.183], [1.358, 9.618, 20.278], [1.462, 7.614, 23.934], [6.714, 7.615, 23.926], [9.123, 5.816, 20.672], [7.951, 0.628, 22.344], [5.559, 2.366, 24.362], [1.868, 0.587, 16.033], [2.559, 3.878, 20.174], [2.701, 4.106, 22.353], [1.499, 4.786, 17.847], [1.454, 0.616, 23.941], [9.301, 1.097, 10.687], [3.802, 9.278, 20.793], [6.479, 9.75, 19.659], [9.446, 4.248, 18.705], [2.59, 7.729, 20.216], [0.307, 2.364, 24.364], [5.23, 4.112, 22.549], [5.194, 2.043, 18.24], [2.719, 0.688, 20.329], [4.125, 5.864, 22.832], [-0.019, 4.112, 22.551], [5.569, 5.869, 24.354], [3.594, 1.852, 16.45], [8.98, 2.36, 20.776], [2.713, 7.616, 22.35], [5.229, 0.618, 22.55], [4.113, 2.366, 22.841], [4.061, 0.5, 18.876], [-0.2, 9.362, 19.088], [1.507, 5.768, 20.338], [5.57, 9.363, 24.356], [3.813, 7.661, 18.59], [5.24, 7.616, 22.538], [8.966, 0.434, 18.639], [6.708, 0.617, 23.933], [-0.222, 0.808, 15.346], [4.124, 9.366, 22.834], [2.902, 3.785, 16.721], [2.75, 2.367, 24.322], [0.008, 6.014, 19.02], [7.952, 4.105, 22.345], [8.079, 4.034, 20.155], [0.318, 5.868, 24.358], [9.043, 9.461, 20.719], [2.758, 9.367, 24.306], [3.918, 2.382, 20.815], [-0.019, 0.619, 22.55], [2.7, 0.628, 22.355], [5.018, 9.336, 17.942], [6.237, 7.531, 18.186], [1.456, 4.111, 23.94], [8.001, 2.366, 24.313], [5.284, 6.508, 14.425], [-0.008, 7.615, 22.541], [4.604, 5.407, 17.479], [7.964, 7.616, 22.34], [7.79, 0.691, 20.208], [10.19, 4.051, 16.74], [3.133, 9.618, 16.877], [0.317, 9.362, 24.357], [1.505, 2.275, 19.98], [4.056, 5.964, 20.429], [7.921, 4.754, 16.592], [10.197, 6.166, 16.858], [9.354, 0.542, 16.741], [5.936, 0.446, 17.208], [5.065, 6.191, 18.84], [1.147, 7.75, 18.666], [3.674, 5.759, 12.472], [5.45, 8.826, 15.811], [3.194, 4.952, 15.102], [8.081, 6.938, 16.722], [3.725, 3.435, 18.556], [5.923, 2.916, 16.498], [0.938, 9.083, 15.176], [9.108, 7.679, 18.709], [7.475, 7.749, 20.19], [2.059, 9.266, 13.06], [1.999, 7.709, 16.406], [9.418, 9.128, 14.06], [1.234, 2.669, 16.447], [4.994, 0.629, 15.183], [0.522, -0.026, 17.533], [2.931, 0.292, 14.385]]}, "run_times": ["melt and quench of 2 cells with the learned potential PET-MAD, 64 runs (166 atoms): 2,123 to 7,068 s each on 4 vCPUs (AMD EPYC, Intel Xeon).", "r²SCAN relaxation in VASP, 128 runs (166 atoms): 1,186 to 7,533 s each on 16 vCPUs (AMD EPYC, Intel Xeon).", "HSE06 single point in VASP, 4 runs (166 atoms): 1,596 to 2,105 s each on 16 vCPUs (AMD EPYC)."]}